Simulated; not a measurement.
{"formula": "Ag2CrO4", "space_group": "Pnma", "property": "relaxed structure and ground state", "method": {"name": "AM05", "program": "VASP 6.6.1", "in_general": "The crystal is relaxed with density functional theory in VASP, a plane-wave PAW code, using AM05, a GGA functional, with spin. DFT starts from a learned potential's guess (PET-MAD or PET-OMat) where that lies near the starting structure, and from the starting structure too where the guess goes far. A few collinear magnetic orders are tried wherever a moment survives, and the relaxation keeps the starting symmetry unless such an order lowers it. All this is at 0 K, for perfectly ordered crystals, without zero-point energy, spin–orbit coupling, a Hubbard U or long-range dispersion forces. VASP gives the energies, forces and stresses, and our own optimiser moves the atoms and the cell, with the stress corrected for the finite cutoff."}, "values": {"volume_Å3_per_atom": 13.69, "density_g_per_cm3": 5.75, "band_gap_eV": 1.2, "least_direct_gap_eV": 1.3, "magnetic_order": "none"}, "structure": {"cell": {"a": 10.041, "b": 6.91, "c": 5.526}, "sites": [["Ag", "4a", 0, 0, 0], ["Ag", "4c", 0.1345, 0.25, 0.5292], ["Cr", "4c", 0.3176, 0.25, 0.0414], ["O", "4c", 0.1544, 0.25, 0.1069], ["O", "4c", 0.3435, 0.25, 0.7475], ["O", "8d", 0.1123, 0.5541, 0.6617]], "relaxed_in": "AM05", "starting_structure": "a measured one from the Crystallography Open Database", "before_relaxation": {"space_group": "Pnma", "cell": {"a": 10.063, "b": 7.029, "c": 5.54}, "sites": [["Ag", "4a", 0, 0, 0], ["Ag", "4c", 0.134, 0.25, 0.4967], ["Cr", "4c", 0.3161, 0.25, 0.0161], ["O", "4c", 0.1506, 0.25, 0.0677], ["O", "4c", 0.3502, 0.25, 0.7211], ["O", "8d", 0.1155, 0.5647, 0.6417]]}}, "measured": ["Measured at an unlisted temperature: a = 10.063 Å, b = 7.029 Å and c = 5.540 Å (Hackert and Jacobson, Journal of Solid State Chemistry, 1971; COD 1509782). The relaxed volume is 2.2% smaller. In the measured cell, the relaxed fractional coordinates put every atom within 0.23 Å of its measured place."], "notes_on_the_results": {"notes": ["Relaxed Ag₂CrO₄: space group Pnma, 28 atoms in the primitive cell, 13.69 Å³ per atom, 5.75 g/cm³", "Neighbours: Ag1 has 6 O (2 at 2.22, 2 at 2.40 and 2 at 2.71 Å) [AgO₆ octahedron, uneven bonds]. Ag2 has 4 O (2 at 2.24, 1 at 2.34 and 1 at 2.42 Å) [AgO₄, with angles of 86, 110, 115 and 140°]. Cr has 4 O (1 at 1.64, 2 at 1.66 and 1 at 1.68 Å) [CrO₄ tetrahedron]. O1 has 1 Cr at 1.68 Å and 3 Ag (1 at 2.34 and 2 at 2.40 Å). O2 has 1 Cr at 1.64 Å and 3 Ag (1 at 2.42 and 2 at 2.71 Å). O3 has 1 Cr at 1.66 Å and 2 Ag at 2.22 and 2.24 Å. The shortest Ag–Cr distance is 3.21 Å and Ag–Ag 3.40 Å.", "DFT ends in this structure both from the starting structure and from a learned potential's guess.", "Elemental O couldn't be calculated in AM05, so there is no formation energy.", "Magnetism: no moments. No lower state came from starting with parallel or opposed spins.", "Band gap (AM05): 1.20 eV, indirect, from Γ to the zone-boundary point k = (0, 0.5, 0.5). The least direct gap is 1.30 eV, at a point near k = (0, 0, 0.28). Here k is in the reciprocal axes of the conventional cell."]}, "run_times": {"this_calculation": ["The learned potential PET-OMat, first guess at the structure, which DFT may not use (28 atoms): 11 s on 4 vCPUs (AMD EPYC).", "VASP, AM05 single point, 5 runs (28 atoms): from 2.4 min (18 k-points, light settings) to 4.9 min (18 k-points, spin-polarised, light settings) on 32 vCPUs, summing to 18 min.", "The learned potential PET-OMat, finite-difference Hessian to precondition DFT's relaxation, 2 runs (28 atoms): 9 to 10 s each on 4 vCPUs (Intel Xeon).", "VASP, AM05 relaxation, 2 runs (28 atoms): 8.2 min (12 k-points, 6 steps) and 8.5 min (18 k-points, 4 steps) on 32 vCPUs.", "VASP, AM05 single point with band energies (28 atoms, 24 k-points, bands at 81 k-points): 13 min on 32 vCPUs (AMD EPYC).", "Together these used 25 vCPU-hours."]}}